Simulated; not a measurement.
{"formula": "C10H18O2", "space_group": "C2", "property": "band gap", "method": {"name": "HSE06, without phonons or spin–orbit coupling, but for the values that name the coupling", "program": "dft", "known_error": "In our tests on crystals of molecules or rare-gas atoms, HSE06's gap was 2 to 4.6 eV narrower than our G₀W₀'s and 3.8 narrower than one measured band gap, though 0.3 above one edge of absorption."}, "notes": ["Coordinates of k are in the reciprocal axes of the conventional cell."], "values": {"band_gap_eV": 5.95, "gap_type": "indirect", "valence_top_at": "zone-boundary point k = (0.5, 0.5, −0.5)", "conduction_bottom_at": "zone-boundary point k = (0, 0, 0.5)", "least_direct_gap_eV": 6.02, "least_direct_gap_at": "zone-boundary point k = (0.5, 0.5, −0.5)", "band_gap_with_spin_orbit_eV": 5.95}, "structure": {"cell": {"a": 18.263, "b": 5.748, "c": 8.977, "beta": 95.57}, "sites": [["C", "4c", 0.0457, 0, 0.2147], ["C", "4c", 0.0986, 0.5215, 0.612], ["C", "4c", 0.1012, 0.6212, 0.4583], ["C", "4c", 0.1123, 0.8848, 0.4647], ["C", "4c", 0.1145, 0.5312, 0.8904], ["C", "4c", 0.1189, 0.9996, 0.3122], ["C", "4c", 0.1228, 0.6307, 0.7389], ["C", "4c", 0.158, 0.8691, 0.7361], ["C", "4c", 0.1768, 0.9367, 0.5809], ["C", "4c", 0.1793, 0.8937, 0.2277], ["H", "4c", 0.004, 0.095, 0.2698], ["H", "4c", 0.0252, 0.8232, 0.193], ["H", "4c", 0.0515, 0.0833, 0.1073], ["H", "4c", 0.0504, 0.5759, 0.3891], ["H", "4c", 0.0629, 0.9594, 0.5075], ["H", "4c", 0.0736, 0.3503, 0.6195], ["H", "4c", 0.0835, 0.3686, 0.8826], ["H", "4c", 0.0857, 0.6545, 0.9574], ["H", "4c", 0.119, 0.9964, 0.775], ["H", "4c", 0.1347, 0.1815, 0.3344], ["H", "4c", 0.1462, 0.5403, 0.404], ["H", "4c", 0.1677, 0.4973, 0.9531], ["H", "4c", 0.1655, 0.7164, 0.1914], ["H", "4c", 0.1915, 0.1211, 0.5808], ["H", "4c", 0.2101, 0.9284, 0.9372], ["H", "4c", 0.2255, 0.8371, 0.5566], ["H", "4c", 0.2202, 0.1613, 0.1264], ["H", "4c", 0.2316, 0.886, 0.2986], ["O", "4c", 0.1887, 0.0256, 0.0963], ["O", "4c", 0.2238, 0.883, 0.8367]], "relaxed_in": "r²SCAN+rVV10", "starting_structure": "a measured one from the Crystallography Open Database"}, "ground_state": {"method": "r²SCAN+rVV10", "program": "dft", "energy_above_hull_meV_per_atom": 111, "band_gap_eV": 4.98, "magnetic_order": "none"}, "notes_on_the_results": {"notes": ["Spin–orbit coupling doesn't change the gap in r²SCAN on this structure, and so is taken not to change HSE06's.", "The remaining notes are on the crystal's structure and ground state.", "Its volume ends 5% smaller than in the measured structure from which it began. The calculation leaves out thermal and zero-point expansion."]}, "run_times": {"this_property": ["HSE06 single point with band energies (60 atoms, 15 k-points, bands at 8 k-points): 54 s on 16 vCPUs (Intel Xeon).", "r²SCAN single point, 2 runs (60 atoms): 13 s (24 k-points) and 28 s (120 k-points) on 16 vCPUs (Intel Xeon).", "r²SCAN single point with band energies, 2 runs (60 atoms, 24 k-points, bands at 44 k-points): 25 to 29 s each on 16 vCPUs (Intel Xeon).", "r²SCAN+SOC single point with band energies (60 atoms, 24 k-points, with a search for the band edges over many further k-points): 1.7 min on 16 vCPUs (Intel Xeon).", "Together these used 67 vCPU-minutes.", "Of these, the runs added for a study of the band edges with spin–orbit coupling (methods run: r²SCAN, r²SCAN+SOC) used 53 vCPU-minutes.", "A calculation may also rest on runs that weren't added for it."]}}